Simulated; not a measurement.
{"formula": "Y3IrO6", "space_group": "R-3", "property": "point defect", "of": {"defect": "Zr on Y's site"}, "method": {"name": "r²SCAN supercell at one k-point, searched from several starting structures in PBEsol, corrected for its size, and set against HSE06's band edges", "program": "VASP 6.6.1, with our DFT code for the band edges and the permittivity, and pydefect 0.10.1 for the correction", "known_error": "Twenty donors' levels were 0.15 eV from measured ones on average, but the seven deeper than 0.1 eV were 0.4 off and the worst 1.4; formation energies were 0.5 eV off for Schottky and Frenkel pairs, nearly all in halides, and a like calculation of neutral oxygen vacancies was 0.8 eV off."}, "notes": ["Charges from +1 to −1 were calculated, in a supercell of 60 atoms whose images lie 9.7 Å apart. There, at one mean-value k-point, away from Γ, VASP relaxed eleven defect structures with PBEsol, and then, with r²SCAN, the best at each charge that the defect held. A relaxation stops, often at its first step in the second functional, once it is predicted to gain under 4 meV more in the first or 8 meV in the second, and that gain is counted. One that runs out of steps may have up to 50 meV left. The size correction (after Kumagai and Oba) uses a static permittivity of 13.2 to 13.6 by axis.", "Where Zr has a partly filled d or f shell, its levels are less sure, since r²SCAN misplaces such a shell.", "Each charge's spin was chosen at a k-point that splits degenerate levels, and in PBEsol unless another came close there, so a higher one may be the true one. Only the nearest neighbours are listed, so longer bonds may be left out. In such a compound of Ir, HSE06's gap may be too wide as well as too narrow, and the levels' depths err with it. The edges' error also passes into the formation energies of charged states, and of those with a shallow or localised carrier.", "The remaining notes are on the crystal's structure and ground state.", "In our tests on compounds of Rh, Ir, Pd, Pt or Au with oxygen or a halogen, the gap in r²SCAN was typically 30 to 50% narrower than HSE06's, which may itself be too wide.", "With spin–orbit coupling a gap in r²SCAN is usually too narrow, so it needn't be nearer the real one than the gap without."], "caution": "Some of these results are doubtful; see the notes after them.", "structure": {"cell": {"a": 9.669, "c": 9.996}, "sites": [["Y", "18f", 0.0464, 0.267, 0.1865], ["Ir", "3a", 0, 0, 0], ["Ir", "3b", 0, 0, 0.5], ["O", "18f", 0.0305, 0.197, 0.8939], ["O", "18f", 0.0366, 0.2094, 0.4017]], "relaxed_in": "r²SCAN", "starting_structure": "a calculated one from the Alexandria database"}, "values": {"host_band_gap_eV": 3.85, "stable_charges": [1], "further_charges_may_be_stable": true, "transition_levels": [], "formation_energy_with_fermi_level_at_valence_band_top_eV": {"+1": 0.18}, "formation_energy_with_fermi_level_in_mid_gap_eV": 2.11, "growth_for_these_energies": {"favours_the_defect": "most", "chemical_potentials_from_elements_at_0_K_eV": {"Zr": -8.45, "Y": -7.44}, "in_equilibrium_with": ["the phases into which the crystal would decompose, in its place", "elemental Ir", "solid Y₂O₃ from the Materials Project", "solid Y₂Ir₂O₇ from the Materials Project", "solid Y₄Zr₃O₁₂ from the Materials Project"]}}, "ground_state": {"method": "r²SCAN", "program": "our DFT code", "energy_above_hull_meV_per_atom": 78, "magnetic_order": "none"}, "notes_on_the_results": {"notes": ["Aligned by the mean electrostatic potential, HSE06's valence-band top lies 0.87 eV below r²SCAN's, and its conduction-band bottom 0.56 eV above r²SCAN's, whose gap is 2.42 eV with the supercell's settings. These values leave out spin–orbit coupling, which narrows the ground state's gap by 0.21 eV. Unless it is said below, a deep level stays put while those edges move, so its depth changes by that edge's shift.", "At a charge of +1, it has 6 O at 2.05 to 2.20 Å, where Y had 6 O at 2.21 to 2.33 Å. At a charge of −1, it has 6 O at 1.93 to 2.25 Å, where Y had 6 O at 2.21 to 2.33 Å.", "These energies put the crystal 78 meV per atom above its competing phases of other formulas, so it is taken as level with them, which narrows the chemical potentials' range or fixes them.", "The following capture's numbers are only for information, and aren't settled, since the energy of one of its two charges isn't. At a charge of −1 the defect can capture a hole from the valence-band top, which frees 2.18 eV. Its luminescence isn't settled, since with the atoms held the charge of 0 didn't stay on the defect, so these numbers are only for information. The atoms then move, by 3.6 amu^½ Å in mass-weighted distance, and give 1.26 eV to phonons, so the emission peaks at 0.92 eV. Of that relaxation, 0.20 eV is the correction for the cell's size, mostly for the ions' polarisation beyond it. The motion and its forces are only those within the cell. By the forces that set off that motion, the phonons' mean energy is 38 meV, and so the Huang–Rhys factor is 33. That makes the band 0.52 eV wide at half its height in the cold, and 0.65 eV at 300 K. The two states' parabolas cross 0.17 eV up, which is the classical barrier to capture without light. Any error in HSE06's gap passes into these energies. This capture is at the level (0/−1), 2.18 eV above the valence-band top and 1.67 eV below the conduction-band bottom. That isn't among the levels above, since the state at a charge of 0 misses being stable by 0.00 eV where it comes nearest. In that state, with one unpaired electron and 68% of the atoms' spin on one Ir, it has 6 O at 2.02 to 2.21 Å, where Y had 6 O at 2.21 to 2.33 Å.", "At a charge of −1, but for the move of the conduction-band bottom to HSE06's, electrons are bound hardly more deeply than in the perfect crystal, if at all, and may lie on the host. So that charge isn't counted. Whether a charge more negative than +1 is stable isn't known, since that turns on an energy that this method can't give.", "These numbers aren't settled, and are only for information. With the Fermi level at the valence-band top, the formation energy came out at 2.37 eV at a charge of 0 and 4.55 eV at −1. Counted from the valence-band top, the runs put the level (+1/−1) at 2.18 eV.", "O₂ is taken as no richer than at 1000 K and 1 bar, and all else is at 0 K. No growth is in equilibrium with so unstable a crystal. Its own atoms' chemical potentials are on average 0.08 eV higher than those that are used, and one element's may be many times that, which would shift the formation energies, but not the levels."]}, "run_times": {"this_property": ["Our DFT code, r²SCAN single point (20 atoms, 54 k-points): 11 s on 4 vCPUs (Intel Xeon 6975P-C).", "Our DFT code, HSE06 single point with band energies (20 atoms, 54 k-points, bands at 1 k-point): 72 s on 16 vCPUs (AMD EPYC).", "Our DFT code, r²SCAN single point with band energies (20 atoms, 81 k-points, bands at 4 k-points): 7 s on 4 vCPUs (AMD EPYC).", "Our DFT code, r²SCAN DFPT Γ-point phonons, permittivity and Born charges with their ground state (20 atoms, 54 k-points, further k-points of its own for the field's response): 2.7 min on 4 vCPUs (Intel Xeon 6975P-C).", "pydefect, finite-size charge corrections, 11 runs: 1 to 3 s each on 4 vCPUs (AMD EPYC), summing to 22 s.", "Its runs, timed or not, include those on the perfect crystal, and any on an element, but not those behind its hull of competing phases."]}}